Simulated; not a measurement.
{"formula": "Co3Ni4Rh2", "space_group": "C2/m", "property": "Bader charges", "method": {"name": "r²SCAN, with Bader's analysis of the density", "program": "our DFT code", "known_error": "In our tests on over 100 crystals, our DFT code's and VASP's mean charges of an element differed by 0.01 e in the median, and by about 0.3 e at most, in perchlorates, where our DFT code's match a calculation with all the electrons."}, "notes": ["Sites are numbered by element in the order of the structure's list, and are given only where an element's atoms differ by 0.05 e or more.", "A Bader charge is not an oxidation state: in a salt it's usually smaller, and in an alloy it also counts how the atoms share the space.", "Our own script averages the atoms' charges, and gives any maximum of the density on a bond between two like atoms of a non-metal or metalloid to those atoms.", "Electrons between the atoms, as in an electride, count as an atom's unless the density has a maximum there.", "The remaining notes are on the crystal's structure and ground state.", "r²SCAN puts the magnetic metals Cr, Fe and Co too low in energy beside many of their compounds, so one that has been made can seem unstable, most of all where that element is among its competing phases.", "r²SCAN can give a metal moments that are too large, or that the real one lacks, and can choose the wrong order."], "caution": "The crystal's structure or ground state is in some doubt; see the notes after the results.", "structure": {"cell": {"a": 8.07, "b": 3.59, "c": 7.606, "beta": 109.92}, "sites": [["Co", "2a", 0, 0, 0], ["Co", "4i", 0.3393, 0, 0.4473], ["Ni", "4i", 0.0004, 0, 0.3357], ["Ni", "4i", 0.3324, 0, 0.1115], ["Rh", "4i", 0.3318, 0, 0.7741]], "relaxed_in": "r²SCAN", "starting_structure": "a calculated one from the Alexandria database"}, "values": {"mean_charges_e": {"Co": 0.27, "Ni": 0.01, "Rh": -0.41}, "charges_of_unlike_sites_e": {"Co1": 0.32, "Co2": 0.24}, "mean_basin_volumes_Å3": {"Co": 10.4, "Ni": 10.7, "Rh": 14.7}}, "ground_state": {"method": "r²SCAN", "program": "our DFT code", "energy_above_hull_meV_per_atom": 20, "magnetic_order": "ferromagnetic"}, "notes_on_the_results": {"notes": ["The remaining notes are on the crystal's structure and ground state.", "The ground state leaves out spin–orbit coupling, which is strong on Rh, and can change or remove the moments, and with them the order and any gap."]}, "run_times": {"this_property": ["Our DFT code, r²SCAN single point with Bader charges (9 atoms, 864 k-points, spin-polarised): 88 s on 16 vCPUs (AMD EPYC)."]}}